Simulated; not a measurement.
{"property": "adsorption energy", "adsorbate": "Pt(MeCp)Me3", "adsorbate_name": "trimethyl(methylcyclopentadienyl)platinum", "adsorbate_formula": "C9H16Pt", "surface": "bare monoclinic HfO₂(-111)", "series": ["Adsorption of Pt(MeCp)Me3 on bare oxides, changing the oxide", "Adsorption of Pt(MeCp)Me3 on monoclinic HfO₂(-111), changing how the surface is ended"], "definition": "The energy of the slab with one adsorbate, less those of the relaxed clean slab and the free adsorbate, so that a negative one means binding. It has no zero-point, thermal or spin–orbit term.", "method": "Plane-wave PAW DFT, with a dipole correction and Gaussian smearing of 0.01 eV, extrapolated to none. r²SCAN+rVV10 relaxed the slabs at a cutoff of 570 eV with the Γ point. rev-vdW-DF2, RPBE-D3, HSE06-D3 and ωB97M-V are self-consistent single points on those structures, at 510 eV (570 for ωB97M-V). D3 is the dftd3 library's, with zero damping for RPBE and Becke–Johnson damping for HSE06. The free adsorbate is in a box, at Γ, relaxed from a conformer that the learned potential OrbMol chose. The DFT code's cutoffs are the middle of a smooth edge, and its single points have its search for lower electronic states. The slab's runs have no spin, and that with the adsorbate was tested for a magnetic state.", "slab": "The slab was cut from the bulk crystal, with 3 trilayers, of which the lowest is held. Its back is bare and relaxed. Its cell has 72 O and 36 Hf, and one adsorbate on one side, which is 0.76 per nm².", "search": "The learned potential PET-MAD with D3 and another learned potential proposed poses from 240 starts and 48 further moves. DFT took a few steps in 14 trials, and went on to relax 4. The search was for the whole molecule, and didn't look for its reactions, whose products may lie much lower. A further search with PET-MAD, from 80 more starts, let the molecule's ligands slip on its metal, and DFT's trials include its best whole poses. Starts were put in contact, so a barrier may lie between the gas and a structure here.", "known_errors": "Against 25 measured energies of small molecules on bare MgO, TiO₂ and ZnO, r²SCAN+rVV10 passed our check. It missed them by 0.12 eV on average (20% of their mean), always binding too strongly, and changes between like cases by 0.08 eV (23%). The other methods' errors in the energies were 9% in rev-vdW-DF2, 17% in RPBE-D3, 24% in HSE06-D3 and 19% in ωB97M-V. None of those adsorbates had Pt, so this case counts as unchecked. In 76 adsorptions of molecules on silicon and, less often, its oxide and nitride, mostly weak ones, the mean differences from our values corrected to CCSD(T) were 8% (0.05 eV) for r²SCAN+rVV10, 10% for rev-vdW-DF2, 12% for ωB97M-V, 15% for RPBE-D3 and 17% for HSE06-D3. In 70 random cases, two searches that were at least as thorough as this one differed by over 0.05 eV in five (by up to 1.2 eV, or about 50%), and in a sixth only one of them found a minimum with the molecule whole. So a lower structure is missed in a few per cent or more. In 25 cases, 1.3 to 2 times the area moved the energy by 0.02 eV on average (1%), and 0.19 at most. In 27 cases on nine crystalline faces, a slab half as thick again moved it by 0.01 eV on average (1%) and 0.08 at most, but on rutile TiO₂(110) the thickness moved it by up to 0.3 eV (12%).", "adsorption_energy_eV": {"r²SCAN+rVV10": -1.14, "rev-vdW-DF2": -0.86, "RPBE-D3": -0.96, "HSE06-D3": -1.33, "ωB97M-V": -1.2}, "agreement": "The 5 functionals agree on the sign. They span 0.47 eV, or 41% of r²SCAN+rVV10's value.", "log10_of_the_desorption_rate_per_s": {"about": "Only an estimate, which takes the binding energy for the barrier. Its prefactor of 1e16 per second is assumed, and could be off by two or three powers of ten. Each 0.1 eV of error in the energy is about another, and r²SCAN+rVV10 mostly binds too strongly, so the true rate is probably higher, and may lie outside the range. A reaction may come first.", "150 °C": {"r²SCAN+rVV10": 2, "range_over_the_functionals": [0, 6]}, "300 °C": {"r²SCAN+rVV10": 6, "range_over_the_functionals": [4, 8]}}, "in_r²SCAN+rVV10": {"geometry": {"about": "A bond here is a distance within 0.4 Å of the sum of two covalent radii, or 0.3 Å with H.", "binding": "1 of its C is bonded to 1 Hf of the surface.", "bonds_to_the_surface": {"adsorbate C (which had bonds to 3 H and 1 Pt) to surface Hf (which had bonds to 6 O)": {"ang": [2.89], "bond_index_ICOBI": [0.1]}}, "height_of_its_lowest_C_over_the_outermost_O_ang": 1.48, "its_most_changed_bonds_free_and_adsorbed_ang": {"Pt–C": [[2.328, 2.295], [2.332, 2.302], [2.325, 2.309], [2.349, 2.335]], "C–H": [[1.089, 1.1], [1.091, 1.098], [1.092, 1.099], [1.091, 1.095]]}, "largest_move_in_the_slab_but_for_H_ang": {"O": 0.11}, "shortest_distance_to_its_periodic_images_ang": 5.44}, "parts_of_the_energy_eV": {"straining_the_slab": 0.14, "straining_the_adsorbate": 0.08, "between_its_periodic_images_without_the_slab": -0.01, "joining_the_two_in_those_shapes": -1.34}, "rVV10's_term_within_the_whole_eV": -0.61, "bader_charges_e": {"net_on_the_adsorbate's_atoms": 0.04, "at_its_closest_bonds_before_and_after": {"adsorbate C (which had bonds to 3 H and 1 Pt)": [-0.07, -0.12], "surface Hf (which had bonds to 6 O)": [2.69, 2.69]}}, "dipole_of_the_free_adsorbate_debye": 1.8, "shift_of_the_vacuum_level_on_adsorption_eV": -0.82, "other_relaxed_structures": [{"binding": "Its C is near enough to the surface's Hf for a long or partial bond.", "closest_bonds": ["adsorbate C (which had bonds to 2 C, 1 H and 1 Pt) to surface Hf (which had bonds to 6 O), 3.02 Å"], "energy_from_the_same_zero_eV": -1.12}], "structure": {"about": "In Å, from the slab's nearest atom, with z along the outward normal.", "cell_ang": [[11.87, 0.0, 0.0], [-4.945, 11.033, 0.0], [0.0, 0.0, 30.0]], "adsorbate": ["Pt 2.77 0.44 3.39", "C 1.69 -1.62 3.52", "C 3.00 -1.78 4.08", "C 4.05 -2.70 3.56", "C 3.09 -0.93 5.21", "C 1.84 -0.25 5.37", "C 0.98 -0.68 4.33", "H 1.31 -2.17 2.68", "H 5.05 -2.35 3.82", "H 3.98 -2.80 2.48", "H 3.93 -3.69 4.00", "H 3.96 -0.83 5.85", "H 1.59 0.46 6.15", "H -0.03 -0.33 4.16", "C 4.22 0.33 1.93", "H 5.21 0.21 2.37", "H 4.21 1.26 1.35", "H 3.97 -0.57 1.34", "C 3.79 2.15 3.96", "H 4.74 1.86 4.41", "H 3.18 2.68 4.70", "H 3.96 2.81 3.11", "C 1.71 1.75 2.21", "H 0.91 1.17 1.74", "H 1.23 2.52 2.82", "H 2.36 2.28 1.51"], "nearest_atoms_of_the_slab": ["O 0.00 0.00 0.00", "O 2.69 -2.70 0.46", "O 3.21 2.16 -0.79", "Hf 4.37 0.36 -0.95", "Hf 1.21 1.57 -0.68", "O 2.41 -0.18 -0.57", "O 3.33 4.60 0.46", "O 0.61 3.67 -0.10", "O 6.31 -0.07 -0.16", "O 5.62 -3.64 0.02", "O 4.78 -1.64 -1.48", "Hf 1.16 -1.85 -0.47", "O 5.58 1.92 -1.68", "O -0.04 -3.72 -0.07", "Hf 4.43 3.81 -0.99", "O 6.28 3.71 0.01", "Hf 3.77 -3.54 -0.98", "O -0.81 2.04 -1.47", "Hf 7.45 1.82 -0.46", "Hf 1.83 5.50 -0.45", "Hf 6.83 -2.10 -0.71"]}}, "orbital_levels_from_the_vacuum_eV": {"about": "A thin slab's edges differ from a thick crystal's, and may be those of either face. An empty level within 1.2 eV of the vacuum is left out.", "r²SCAN+rVV10": {"clean_slab_over_the_whole_zone": {"highest_filled": -6.84, "lowest_empty": -2.36}, "free_adsorbate": {"highest_filled": -5.28}, "clean_slab_on_the_mesh": {"highest_filled": -6.86, "lowest_empty": -2.3}, "with_the_adsorbate_on_the_mesh": {"highest_filled": -5.4, "lowest_empty": -1.49, "shares_of_those_on_the_adsorbate": [0.97, 0.03]}}, "HSE06": {"clean_slab_over_the_whole_zone": {"highest_filled": -7.52, "lowest_empty": -1.91}, "free_adsorbate": {"highest_filled": -5.83}, "with_the_adsorbate_on_the_mesh": {"highest_filled": -5.89, "shares_of_those_on_the_adsorbate": [0.97]}}}, "runs_below": "They are those on the slab with its adsorbate, and any that ran out of memory. The references' had like inputs, and are left out with their warnings. The first steps were stopped after six on purpose, which the DFT code can call a failure.", "run_times": ["relaxations with a learned potential, and not DFT (134 atoms): 41 s on one shared H100.", "search for poses with the learned potential PET-MAD-S 1.6.0 and D3, 2 runs (134 atoms): 1,874 to 2,245 s each on 16 vCPUs (AMD EPYC).", "r²SCAN+rVV10 first steps from several poses in the DFT code, 4 runs (134 atoms): 493 to 845 s each on 8 vCPUs (AMD EPYC).", "r²SCAN+rVV10 relaxation, 6 runs (134 atoms): 203 to 1,609 s each on 8 vCPUs (AMD EPYC, Intel Xeon).", "run in the DFT code that needed more memory, 2 runs: 274 to 348 s each on 8 vCPUs (AMD EPYC).", "r²SCAN+rVV10 single point, 2 runs (134 atoms): 212 to 278 s each on 16 vCPUs (AMD EPYC).", "rev-vdW-DF2 and RPBE single points (134 atoms): 84 s on 8 vCPUs (Intel Xeon).", "HSE06 single point (134 atoms): 20 s on one H200.", "ωB97M-V single point (134 atoms): 33 s on one H200."]}